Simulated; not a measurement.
{"formula": "V2O2BrCl", "space_group": "Pmm2", "property": "effective masses", "method": {"name": "r²SCAN+U+rVV10 without spin–orbit coupling or phonons, as the bare bands' conductivity masses, averaged over each edge's carriers at 300 K", "program": "The DFT code and BoltzTraP2 26.3.1"}, "notes": ["The layers lie in the ab plane.", "A carrier's mass is the harmonic mean over directions.", "The distance to the next band is the least at one k-point, among the states within 0.1 eV of the edge.", "The masses are averaged over magnetic domains.", "The moments are held in their order, which a real crystal may have lost at 300 K. Another order, even of nearly the same energy, can halve or double a heavy mass.", "Values are capped at 50 mₑ. A heavier mass is only rough, and the interpolation's noise can make it far too light.", "These masses can depend strongly on the U, and with the same U two codes differed by a quarter in one of our tests. Real carriers in such a crystal may hop as small polarons, which are left out.", "The remaining notes are on the crystal's structure and ground state.", "In our tests on oxides, the gap in r²SCAN with a U missed measured ones by 0.5 eV on average, and was about as often too wide as too narrow.", "r²SCAN+U+rVV10 can choose the wrong magnetic order, or give one to a crystal that really has none."], "caution": "Some of these results are doubtful; see the notes after them.", "structure": {"cell": {"a": 3.365, "b": 3.756, "c": 8.169}, "sites": [["V", "1a", 0, 0, 0], ["V", "1d", 0.5, 0.5, 0.2232], ["O", "1b", 0, 0.5, 0.0685], ["O", "1c", 0.5, 0, 0.1542], ["Br", "1b", 0, 0.5, 0.4509], ["Cl", "1c", 0.5, 0, 0.793]], "relaxed_in": "r²SCAN+U+rVV10 (U = 1 eV on V)", "starting_structure": "a calculated one from the Open Quantum Materials Database"}, "values": {"electron_mass_mₑ": 4.6, "electron_masses_by_direction_mₑ": {"along b": 2.2, "along a": 5.3, "along c": "over 50"}, "electron_mass_within_layers_mₑ": 3.1, "electron_density_of_states_mass_mₑ": 8.5, "effective_density_of_conduction_states_at_300_K_per_cm3": 6.2e+20, "distance_to_the_next_conduction_band_of_its_spin_eV": 0.06, "hole_mass_mₑ": 3.7, "hole_masses_by_direction_mₑ": {"along b": 1.9, "along a": 3.4, "along c": "over 50"}, "hole_mass_within_layers_mₑ": 2.5, "hole_density_of_states_mass_mₑ": 5.3, "effective_density_of_valence_states_at_300_K_per_cm3": 3e+20, "distance_to_the_next_valence_band_of_its_spin_eV": 0.11}, "ground_state": {"method": "r²SCAN+U+rVV10", "program": "dft", "energy_above_hull_meV_per_atom": 2, "magnetic_order": "antiferromagnetic"}, "notes_on_the_results": {"notes": ["Electrons: 2.23 mₑ along b, 5.30 along a and 71 along c, with a harmonic mean of 4.61. Within the layers the mass runs from 2.23 mₑ along b to 5.30 along a, with a harmonic mean of 3.14. Their density-of-states mass, with all bands and valleys, is 8.50 mₑ. At the edge's own wavevector, the next band of its spin lies 0.14 eV higher. Among the states within 0.1 eV of the edge, that vertical distance falls to about 0.06 eV.", "Holes: 1.95 mₑ along b, 3.38 along a and 120 along c, with a harmonic mean of 3.68. Within the layers the mass runs from 1.95 mₑ along b to 3.38 along a, with a harmonic mean of 2.48. Their density-of-states mass, with all bands and valleys, is 5.26 mₑ. At the edge's own wavevector, the next band of its spin lies 0.17 eV lower. Among the states within 0.1 eV of the edge, that vertical distance falls to about 0.11 eV.", "The gap of these bands, 1.43 eV, is well under HSE06's, 2.78, but HSE06 can overstate the gaps of such compounds, so either may be the nearer.", "The magnetic cell is twice as large as the crystal's primitive cell. That folds the bands, so the next band can be the same one, brought from another wavevector.", "The remaining notes are on the crystal's structure and ground state.", "In its magnetic order, a distortion strains the crystal by up to 0.4%, which is averaged out in the structure that is given."], "on_the_method": {"known_error": "We have no test on magnets or on bands as narrow as its electrons' and holes', whose masses depend strongly on the functional and the U, and whose real carriers often hop as small polarons."}}, "run_times": {"this_property": ["r²SCAN+U+rVV10 single point with band energies, 6 runs (12 atoms, 192 k-points, spin-polarised): from 14 s (bands at 1 k-point) to 79 s (bands at 320 k-points) on 16 vCPUs (Intel Xeon), summing to 4.1 min.", "BoltzTraP2, band interpolation and Boltzmann transport (12 atoms, 12 bands, 600 irreducible k-points): 9 s on 4 vCPUs (AMD EPYC).", "Together these used 67 vCPU-minutes."]}}